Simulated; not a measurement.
{"formula": "La2MgPt3Sn4", "space_group": "P-4m2", "property": "Bader charges", "method": {"name": "r²SCAN, with Bader's analysis of the density", "program": "our DFT code", "known_error": "In our tests on over 100 crystals, our DFT code's and VASP's mean charges of an element differed by 0.01 e in the median, and by about 0.3 e at most, in perchlorates, where our DFT code's match a calculation with all the electrons."}, "notes": ["Sites are numbered by element in the order of the structure's list, and are given only where an element's atoms differ by 0.05 e or more.", "A Bader charge is not an oxidation state: in a salt it's usually smaller, and in an alloy it also counts how the atoms share the space.", "Our own script averages the atoms' charges, and gives any maximum of the density on a bond between two like atoms of a non-metal or metalloid to those atoms.", "Electrons between the atoms, as in an electride, count as an atom's unless the density has a maximum there.", "The values leave out spin–orbit coupling."], "values": {"mean_charges_e": {"La": 1.6, "Mg": 1.53, "Pt": -1.52, "Sn": -0.04}, "charges_of_unlike_sites_e": {"Sn1": 0.51, "Sn2": 0.51, "Sn3": -0.6}, "mean_basin_volumes_Å3": {"La": 23.4, "Mg": 6.6, "Pt": 27.5, "Sn": 24.0}}, "structure": {"cell": {"a": 4.52, "c": 11.371}, "sites": [["La", "2g", 0, 0.5, 0.2542], ["Mg", "1a", 0, 0, 0], ["Pt", "1b", 0.5, 0.5, 0], ["Pt", "2g", 0, 0.5, 0.627], ["Sn", "1c", 0.5, 0.5, 0.5], ["Sn", "1d", 0, 0, 0.5], ["Sn", "2g", 0, 0.5, 0.8584]], "relaxed_in": "r²SCAN", "starting_structure": "a calculated one from the Alexandria database"}, "ground_state": {"method": "r²SCAN", "program": "our DFT code", "energy_above_hull_meV_per_atom": 34, "magnetic_order": "none"}, "run_times": {"this_property": ["Our DFT code, r²SCAN single point with Bader charges (10 atoms, 384 k-points): 34 s on 4 vCPUs (AMD EPYC)."]}}